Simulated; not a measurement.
{"formula": "TiCl4", "space_group": "P2_1/c", "property": "relaxed structure and ground state", "method": {"name": "PBEsol", "program": "dft", "in_general": "The crystal is relaxed with density functional theory in a plane-wave PAW code, using PBEsol, a GGA functional, with spin. DFT starts from a learned potential's guess (PET-MAD or PET-OMat) where that lies near the starting structure, and from the starting structure too where the guess goes far. A few collinear magnetic orders are tried wherever a moment survives, and the relaxation keeps the starting symmetry unless such an order lowers it. All this is at 0 K, for perfectly ordered crystals, without zero-point energy, spin–orbit coupling, a Hubbard U or long-range dispersion forces."}, "structure": {"cell": {"a": 10.131, "b": 6.773, "c": 10.142, "beta": 102.45}, "sites": [["Ti", "4e", 0.2502, 0.0755, 0.3655], ["Cl", "4e", 0.0771, 0.0741, 0.1975], ["Cl", "4e", 0.1977, 0.5738, 0.0359], ["Cl", "4e", 0.3078, 0.1226, 0.9199], ["Cl", "4e", 0.4167, 0.5768, 0.8067]], "relaxed_in": "PBEsol", "starting_structure": "a measured one from the Crystallography Open Database", "before_relaxation": {"space_group": "P2_1/c", "cell": {"a": 9.67, "b": 6.474, "c": 9.682, "beta": 102.17}, "sites": [["Ti", "4e", 0.2491, 0.0767, 0.3667], ["Cl", "4e", 0.0686, 0.0749, 0.1911], ["Cl", "4e", 0.1932, 0.5797, 0.0447], ["Cl", "4e", 0.3102, 0.1077, 0.9235], ["Cl", "4e", 0.4228, 0.5833, 0.8043]]}}, "values": {"volume_Å3_per_atom": 33.98, "density_g_per_cm3": 1.85, "formation_energy_eV_per_atom": -1.625, "band_gap_eV": 3.45, "least_direct_gap_eV": 3.47, "magnetic_order": "none"}, "measured": ["Measured at 150 K: a = 9.670 Å, b = 6.474 Å, c = 9.682 Å and β = 102.17° (Dawson et al., Acta Crystallographica E, 2002; COD 2201249). The relaxed volume is 14.7% larger. In the measured cell, the relaxed fractional coordinates put every atom within 0.11 Å of its measured place."], "notes_on_the_results": {"notes": ["Relaxed TiCl₄: space group P2_1/c, 20 atoms in the primitive cell, 33.98 Å³ per atom, 1.85 g/cm³", "Neighbours: Ti has 4 Cl at 2.17 Å [TiCl₄ tetrahedron]. Cl1 has 1 Ti at 2.17 Å. Cl2 has 1 Ti at 2.17 Å. Cl3 has 1 Ti at 2.17 Å. Cl4 has 1 Ti at 2.17 Å.", "The strongest bonds, judged by their lengths, form separate TiCl₄ groups, and the shortest contact between those is Cl–Cl at 3.93 Å.", "Formation energy: −1.625 eV per atom, from ω-Ti (space group P6/mmm; PBEsol puts this form 14 meV per atom lower than hcp Ti) and Cl₂ molecules.", "Magnetism: no moments survive from a start with parallel spins.", "Band gap (PBEsol): 3.45 eV, indirect, from the zone-boundary point k = (0.5, 0, 0) to the zone-boundary point k = (0, 0.5, 0.5). The least direct gap is 3.47 eV, at the zone-boundary point k = (0, 0.5, 0.5). Here k is in the reciprocal axes of the conventional cell."]}, "run_times": {"this_calculation": ["PBEsol single point (20 atoms, 18 k-points, spin-polarised): 13 s on 4 vCPUs (AMD EPYC).", "PBEsol relaxation, 2 runs (20 atoms): 7 s (18 k-points, 8 steps) and 7 s (54 k-points, 2 steps) on 16 vCPUs (AMD EPYC).", "PBEsol single point with band energies, 2 runs (20 atoms, 18 k-points): 22 s (bands at 46 k-points) and 24 s (bands at 44 k-points) on 16 vCPUs (Intel Xeon).", "PBEsol single point with band energies (20 atoms, 18 k-points, bands at 9 k-points): 8 s on 4 vCPUs (AMD EPYC).", "Together these used 17 vCPU-minutes."]}}